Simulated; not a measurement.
{"formula": "Hf4C2N", "space_group": "C2/m", "property": "plasma frequency and Fermi velocity", "method": {"name": "r²SCAN", "program": "The DFT code and BoltzTraP2 26.3.1", "known_error": "In our tests on 28 metals, its plasma frequencies missed the measured ones by 13% in the median and were mostly too high, most of all in the magnets Fe and FeSn, at 1.7 and 2.6 times the measured."}, "notes": ["BoltzTraP2 interpolated the bands from 1566 irreducible k-points. The sums over the Fermi surface are at 300 K, without spin–orbit coupling. The plasma frequency is Drude's, unscreened. All electrons are taken to have one mean free path λ, which isn't calculated. Correlations that make electrons heavier are left out."], "values": {"plasma_frequency_eV": 3.39, "rms_fermi_velocity_1e5_m_per_s": 4.43, "resistivity_times_mean_free_path_1e-16_ohm_m2": 19.9, "lowest_plasma_frequency_eV": 3.22, "highest_plasma_frequency_eV": 3.51, "resistivity_times_mean_free_path_along_best_axis_1e-16_ohm_m2": 18.8, "resistivity_times_mean_free_path_along_worst_axis_1e-16_ohm_m2": 22.0}, "structure": {"cell": {"a": 12.046, "b": 3.249, "c": 5.581, "beta": 117.21}, "sites": [["Hf", "4i", 0.1301, 0, 0.8066], ["Hf", "4i", 0.3715, 0, 0.7117], ["C", "4i", 0.2598, 0, 0.2581], ["N", "2a", 0, 0, 0]], "relaxed_in": "r²SCAN", "starting_structure": "a calculated one from the Alexandria database"}, "ground_state": {"method": "r²SCAN", "program": "dft", "energy_above_hull_meV_per_atom": 96, "magnetic_order": "none"}, "notes_on_the_results": {"notes": ["The plasma frequency is 3.51 eV at 20° from the normal to the ab plane, 3.43 along b and 3.22 at 20° from a, with a root mean square of 3.39. On their own k-mesh, these sums have 0.31 states per eV and atom at the Fermi level.", "The resistivity times λ is 18.8 × 10⁻¹⁶ Ω m² at 18° from the normal to the ab plane, 19.3 along b and 22.0 at 18° from a, with a harmonic mean of 19.9."]}, "run_times": {"this_property": ["r²SCAN single point with band energies, 5 runs (7 atoms, 480 k-points): from 10 s (bands at 320 k-points) to 30 s (bands at 1,566 k-points) on 16 vCPUs (AMD EPYC), summing to 79 s.", "BoltzTraP2, band interpolation and Boltzmann transport, 3 runs (7 atoms, 3 bands): from 4 s (218 irreducible k-points) to 12 s (1,566 irreducible k-points) on 4 vCPUs (AMD EPYC), summing to 21 s.", "Together these used 22 vCPU-minutes."]}}